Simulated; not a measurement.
{"property": "capture of carriers at a defect's level", "host": "rutile SnO₂", "formula": "SnO2", "space_group": "P4_2/mnm", "defect": "Zn on a site of Sn", "symbol": "Zn_Sn", "level": "(-1/-2)", "series": ["Capture at the levels of Zn_Sn in rutile SnO₂", "Capture at the (-1/-2) level of Zn_Sn in rutile SnO₂, alone and with a neighbouring defect", "Capture at the (-1/-2) level of defects on a site of Sn in rutile SnO₂", "Capture at the (-1/-2) level of Zn on a cation's site, in several hosts"], "method": "Every value is calculated by DFT, and not measured, in our plane-wave PAW DFT code. Each is under its method's name: the screened hybrid HSE06; DD-r²SCAN, which is r²SCAN with a share of 1/ε∞ = 0.243 of unscreened exact exchange; the middle-range hybrid HISS; or plain r²SCAN, whose gap is too narrow. The cell has 120 sites, on r²SCAN's lattice, with one mean-value k-point and smooth cutoffs centred on 510 eV (HSE06 and HISS) and 540 eV (DD-r²SCAN and r²SCAN). Each charge's start came from a search of many sites, shapes and spins in r²SCAN and HSE06, on an earlier build. HSE06 relaxed those starts. To find two states that a downhill path joins, one charge's structure is then given the other charge and relaxed. Each method relaxed both states at those spins, and followed each along the line through the minima, with closed shells kept unpolarised. Lower electronic states were searched for at both minima's structures, and not at the other points. The points take a looser SCF tolerance than the default, which moved a test's energy by under 0.2 meV. Where the carrier leaves its orbital on the defect, the difference of the two curves is extended as a straight line. Levels have Kumagai and Oba's correction (Phys. Rev. B 89, 195205), and count from that method's own band edges. The ions beyond the cell are added, as a second vibration that a point charge displaces, to the relaxation energies, Huang–Rhys factors, light, barriers and cross-sections. Cross-sections follow Alkauskas, Yan and Van de Walle (Phys. Rev. B 90, 075202), on each method's anharmonic curves. All take HSE06's electron–phonon coupling with the bands within 26 meV of the edge, uncorrected for the cell's charge, and a point charge's Sommerfeld factor at HSE06's harmonic mean mass. That analysis is by our own code. There is no spin–orbit coupling, dispersion term, vibrational entropy or narrowing of the gap by vibrations.", "lab_check": {"result": "This kind missed most of the marks that were set before it was compared with measurements. Only its levels passed. The figures are HSE06's, mostly for Si, Ge and GaN, and no gate oxide or silicon nitride was checked.", "levels": "Passed in HSE06 and DD-r²SCAN, and missed in the other two. 55 of 57 were found, and missed by 0.13 eV on average (10% of the gap), and by up to 0.67. DD-r²SCAN's missed by 0.13, HISS's by 0.18 and r²SCAN's by 0.28. Differences within a host missed by 0.14 eV, which is 90% of their mean size, though those over 0.2 eV had the right sign in 93% of pairs. The only three in oxides (Ga₂O₃ and ZnO) were all about 0.4 eV too shallow (34 to 71% of their depth). HSE06's gaps of GaN and AlN are 8% too narrow, and the other hybrids' 5 to 16% too wide. Oxides' gaps may be further off.", "relaxation_energies": "Missed. 20 were too large by 0.17 eV on average (53% of the measured mean), as an offset and not a factor, and the other hybrids' were larger still. In GaN about 0.07 eV of that comes from how the measured ones are defined. Changes within a host were good to 28%, and those over 0.1 eV had the right sign in 96% of pairs. Ten phonon energies were 37% too low, largely as they leave out the ions beyond the cell.", "light": "Missed. All 16 energies were too low, by 0.45 eV on average (17%; DD-r²SCAN's missed by 12% and HISS's by 11%) and by up to 1.3 in ZnO, though changes over 0.2 eV within a host all had the right sign. Ten widths in GaN were within 11% on average, but their order was unreliable.", "cross_sections": "Missed badly. 30 of 44 got a value. The 16 that release under three times their relaxation energy were off by a median factor of 10, and by up to 10⁵. The other 14 were off by a median factor of about 6,000, and by up to 10¹⁰ or more, nearly all too low, as were all 7 at attractive centres.", "barriers": "Missed. The cross-sections' own had a value for only 11, which missed by 0.02 eV on average, or as much as their size. Of the 16 classical barriers on the curves, 8 were under 0.1 eV, and the rest were 0.12 to 2.3 eV. So a high barrier or a small cross-section here doesn't show that the real capture is slow."}, "known_error": "A random sample, of 69 levels of 25 defects, was repeated in HSE06 in a cell about twice as large, at one k-point. In gaps over 2 eV the levels moved by 0.3% of the gap on average, the relaxation energies by 1.5% of their mean and the barriers by 5% of theirs. In narrower gaps those were 1.3%, 7% and 27%, the last mostly in a few cases. Cross-sections typically moved under twofold, but at worst by over 10⁵ (in Ge). By the later, fuller set of those repeats, about one in nine distances between the minima, and one in seven Huang–Rhys factors, moved by 10% or more. Searching 26 crossings in all coordinates changed their barriers by about 20% of their mean, and lowered 5 by over 0.1 eV. In a small cell, VASP's HSE06 repeated 172 sums of the two relaxation energies to 0.3% of their mean in the wider gaps, and to 0.5% in the narrower. In one more it ended in another electronic state, and was 55% higher. A barrier that rests on an extended curve is rough. Searching 61 defects again, with three times the random moves, found a lower state at 7 of their 183 stable charges (4%).", "definitions": "Q is the mass-weighted distance along the straight line from the higher charge's minimum (x = 0) to the lower's (x = 1). A charge's relaxation energy is its energy at the other's structure above its own minimum. Its phonon energy is from the cell's curvature along Q about that minimum, and its Huang–Rhys factor counts the phonons in its relaxation. A barrier on the curves is the least classical energy at which the two states meet, with the carrier at its band's edge. Tunnelling or a crossing off the line can make a real activation energy far lower, and a repulsive centre's field adds to it. Marcus's is (released − λ)²/4λ, for the mean relaxation energy λ, where the two are within twofold. A capture is inverted if it releases more than the final charge's relaxation energy. Light's energies are vertical ones, between the level and that band's edge. They're given where they lie in the gap and both charges keep the carrier on the defect, and don't show that it glows. A width is at half height, for a Gaussian. It takes one vibration along the line for all those in the cell, and so is narrower than they would give wherever soft and stiff ones both take part. A cross-section is for direct capture by many phonons alone, into one final structure, and is the coefficient over √(3kT/m), with the density-of-states mass. It leaves out capture through excited or hydrogen-like states, other vibrations, Auger capture and light, so a real one can be far larger. The carrier is taken to be in its band, though many oxides trap holes by themselves. A host's atom between the sites, with an empty site beside it, has sometimes just swung aside by about 1 Å, with its bonds whole. A small v is a vacancy.", "notes_with_values_in_HSE06_unless_they_name_another_method": ["Some of these results are doubtful; see the notes after them."], "band_gap_eV": {"HSE06": 2.86, "DD-r²SCAN": 3.99, "HISS": 4.05, "r²SCAN": 1.78}, "level_above_valence_band_eV": {"HSE06": 1.23, "DD-r²SCAN": 1.92, "HISS": 1.93, "r²SCAN": 0.65}, "distance_between_the_minima_u½Å": {"HSE06": 3.22, "DD-r²SCAN": 3.3, "HISS": 3.41, "r²SCAN": 1.04}, "longest_move_of_an_atom_Å": {"HSE06": 0.17, "DD-r²SCAN": 0.17, "HISS": 0.18, "r²SCAN": 0.06}, "part_of_each_relaxation_energy_from_ions_beyond_the_cell_eV": 0.28, "states": [{"charge": -1, "net_spin_μB": 1, "structure_in_HSE06": "One Zn lies on a 6-fold site of Sn, with 6 O at 2.01 to 2.28 Å.", "relaxation_is_a_rough_one_from_an_extended_curve_in": "r²SCAN", "relaxation_energy_eV": {"HSE06": 0.79, "DD-r²SCAN": 1.07, "HISS": 1.38, "r²SCAN": 0.43}, "phonon_energy_meV": {"HSE06": 26, "DD-r²SCAN": 27, "HISS": 27, "r²SCAN": 37}, "Huang_Rhys_factor": {"HSE06": 23.0, "DD-r²SCAN": 33.0, "HISS": 44.0, "r²SCAN": 7.6}}, {"charge": -2, "net_spin_μB": 0, "structure_in_HSE06": "One Zn lies on a 6-fold site of Sn, with 6 O at 2.10 to 2.12 Å.", "relaxation_energy_eV": {"HSE06": 1.29, "DD-r²SCAN": 1.37, "HISS": 1.44, "r²SCAN": 0.53}, "phonon_energy_meV": {"HSE06": 30, "DD-r²SCAN": 31, "HISS": 31, "r²SCAN": 44}, "Huang_Rhys_factor": {"HSE06": 37.0, "DD-r²SCAN": 39.0, "HISS": 41.0, "r²SCAN": 9.2}}], "electron_capture": {"reaction": "Zn_Sn(-1) + e⁻ → Zn_Sn(-2)", "centre": "repulsive", "energy_released_eV": {"HSE06": 1.63, "DD-r²SCAN": 2.07, "HISS": 2.12, "r²SCAN": 1.12}, "barrier_on_the_curves_eV": {"HSE06": 0.02, "DD-r²SCAN": 0.09, "HISS": 0.08}, "Marcus's_barrier_eV": {"HSE06": 0.08, "DD-r²SCAN": 0.15, "HISS": 0.09, "r²SCAN": 0.21}, "emitted_light_eV": {"HSE06": 0.34, "DD-r²SCAN": 0.71, "HISS": 0.68, "r²SCAN": 0.59}, "its_width_at_0_K_eV": {"DD-r²SCAN": 0.54, "HISS": 0.54, "r²SCAN": 0.44}, "absorbed_light_that_frees_the_carrier_eV": {"HSE06": 2.42, "DD-r²SCAN": 3.14, "HISS": 3.49}, "doubts_on_the_cross_section": "The coupling along the line is very weak, as it is where symmetry forbids it, so other vibrations, or a band just past the edge, may carry the capture. In HSE06 the curves cross close to the minimum at which the coupling was taken, where a coupling that is linear in the move vanishes, so the cross-section may be off tenfold or more, mostly by being too small. With the coupling at Zn_Sn(-2) instead, HSE06 gives 8.6e-19 cm², though that coupling may be another orbital's.", "direct_multiphonon_cross_section_at_300_K_cm²": {"HSE06": 1.4e-21, "DD-r²SCAN": 4.8e-22, "HISS": 5.6e-22, "r²SCAN": 1.5e-22}, "its_range_among_the_hybrids_in_decades": 0.5, "in_HSE06": {"coupling_eV_per_u½Å": 0.0006, "coupling_taken_at": "Zn_Sn(-1)", "Sommerfeld_factor_at_300_K": 0.04, "coefficient_at_300_K_cm³_per_s": 3.4e-14, "cross_section_cm²": {"150 K": 3.8e-22, "450 K": 2.4e-21}, "its_activation_energy_near_300_K_eV": 0.04}}, "hole_capture": {"reaction": "Zn_Sn(-2) + h⁺ → Zn_Sn(-1)", "centre": "attractive", "energy_released_eV": {"HSE06": 1.23, "DD-r²SCAN": 1.92, "HISS": 1.93, "r²SCAN": 0.65}, "barrier_rests_on_an_extended_curve_in": "HSE06, DD-r²SCAN, HISS and r²SCAN", "barrier_on_the_curves_eV": {"HSE06": 0.0, "DD-r²SCAN": 0.09, "HISS": 0.07, "r²SCAN": 0.03}, "Marcus's_barrier_eV": {"HSE06": 0.01, "DD-r²SCAN": 0.1, "HISS": 0.05, "r²SCAN": 0.02}, "emitted_light_eV": {"HSE06": 0.44, "DD-r²SCAN": 0.85, "HISS": 0.56}, "absorbed_light_that_frees_the_carrier_eV": {"HSE06": 2.52, "DD-r²SCAN": 3.28, "HISS": 3.37, "r²SCAN": 1.18}, "doubts_on_the_cross_section": "A value over 3.1e-14 cm² passes what s-wave scattering allows at 300 K, so it only shows that the capture is very fast.", "direct_multiphonon_cross_section_at_300_K_cm²": {"HSE06": 2.9e-12, "DD-r²SCAN": 2.6e-13, "HISS": 5.7e-13, "r²SCAN": 2.6e-13}, "its_range_among_the_hybrids_in_decades": 1.0, "in_HSE06": {"coupling_eV_per_u½Å": 0.062, "coupling_taken_at": "Zn_Sn(-1)", "Sommerfeld_factor_at_300_K": 34.0, "coefficient_at_300_K_cm³_per_s": 2.9e-05, "cross_section_cm²": {"150 K": 6.4e-12, "450 K": 1.7e-12}, "its_activation_energy_near_300_K_eV": -0.03}}, "agreement_between_methods": {"the_level_lies": {"in the gap's lower half": "HSE06, DD-r²SCAN, HISS and r²SCAN"}, "the_lower_barrier_on_the_curves_is": {"neither, within 0.05 eV or both too high": "HSE06, DD-r²SCAN and HISS", "the hole's": "r²SCAN"}, "the_electron's_capture_is": {"inverted": "HSE06, DD-r²SCAN, HISS and r²SCAN"}, "the_hole's_capture_is": {"inverted": "HSE06, DD-r²SCAN, HISS and r²SCAN"}, "range_of_λ_among_the_hybrids_as_percent_of_its_mean": 30}, "atoms_in_HSE06": {"orbital_that_takes_the_carrier": "By Löwdin's projections at x = 0.5 and one k-point, which can make like atoms differ, it has 77% on O6 (mostly p), and 2% on the half of the atoms that is furthest from the defect.", "bonds_and_near_distances_that_change_most_Å_from_-1_to_-2": ["O6–Zn1 2.282 → 2.117", "Sn1–O6 2.158 → 2.003", "Sn2–O6 2.133 → 1.986", "O1–Zn1 2.009 → 2.117", "Sn2–O8 2.003 → 2.089", "Sn1–O7 2.030 → 2.102"], "columns": "atom | place at x = 0, in Å from the defect's middle | move to x = 1, in Å | moments at x = 0 and 1, in μB | Bader charges likewise", "nearest_atoms": ["Zn1 | 0.00 0.00 0.00 | -0.10 -0.10 -0.07 | 0.00 0.00 | 1.43 1.43", "O1 | 0.86 0.85 1.60 | -0.02 -0.02 -0.03 | 0.00 0.00 | -1.32 -1.31", "O2 | 0.83 0.83 -1.72 | 0.01 0.00 -0.01 | 0.00 0.00 | -1.30 -1.31", "O3 | 1.36 -1.59 -0.09 | 0.02 -0.01 0.02 | 0.01 0.00 | -1.29 -1.29", "O4 | -1.59 1.35 -0.10 | 0.01 0.04 0.02 | 0.01 0.00 | -1.29 -1.29", "O5 | -1.03 -1.03 1.56 | -0.01 -0.01 0.01 | 0.00 0.00 | -1.31 -1.31", "O6 | -1.06 -1.06 -1.72 | 0.01 0.02 0.00 | 0.86 0.00 | -0.74 -1.31", "Sn1 | -0.02 -0.02 -3.30 | -0.09 -0.09 0.08 | 0.01 0.00 | 2.62 2.62", "Sn2 | -2.57 -2.56 -1.67 | 0.12 0.12 -0.01 | 0.01 0.00 | 2.62 2.62", "O7 | 0.84 0.85 -4.93 | -0.03 -0.03 0.05 | 0.00 0.00 | -1.32 -1.32", "O8 | -4.00 -3.97 -1.68 | 0.06 0.05 0.00 | 0.00 0.00 | -1.32 -1.32"]}, "curves_in_HSE06": {"columns": "x | Q in u½Å | the cell's energy in eV above its own minimum, of Zn_Sn(-1) | of Zn_Sn(-2). Brackets mark a point that the curve leaves out, as one charge's electrons are changing their state there or before it, and a dash one that wasn't obtained.", "points": ["-1.79 | -5.77 | 2.597 | 6.335", "-1.30 | -4.20 | 1.395 | 4.609", "-0.85 | -2.72 | 0.595 | 3.115", "-0.41 | -1.31 | 0.140 | 1.900", "0.00 | 0.00 | 0.000 | 1.005", "0.25 | 0.81 | 0.053 | 0.582", "0.50 | 1.61 | 0.207 | 0.267", "0.75 | 2.42 | (0.397) | 0.069", "1.00 | 3.22 | (0.509) | 0.000", "1.36 | 4.38 | (0.749) | 0.154", "1.70 | 5.48 | – | 0.618", "2.04 | 6.57 | – | 1.420", "2.38 | 7.65 | – | 2.625"]}, "host_crystal": {"primitive_cell_Å": ["0.0000 0.0000 3.2007", "4.7596 0.0000 0.0000", "0.0000 4.7596 0.0000"], "supercell_matrix": [[-2, 2, -1], [2, -1, -2], [-2, -2, 1]], "nearest_image_Å": 12.4, "means_over_directions_in_r²SCAN": {"optical_permittivity": 4.12, "static_permittivity": 11.2, "mean_longitudinal_optical_phonon_meV": 79}, "masses_of_one_band_and_valley_in_HSE06": {"electron": {"density_of_states": 0.23, "harmonic_mean": 0.23}, "hole": {"density_of_states": 1.4, "harmonic_mean": 1.4}}}, "notes_on_the_results": {"notes_with_values_in_HSE06_unless_they_name_another_method": ["In HSE06 and DD-r²SCAN the carrier changes its orbital on the defect between the minima. The curves keep to one orbital, so barriers beyond that change are less sure."]}, "run_times": ["HSE06 relaxation and search for lower electronic states in our DFT code, 3 runs (120 atoms): 17 to 26 s each on one H100.", "HSE06 in our DFT code: both charges' relaxations, the points of both curves, and the searches for lower electronic states (120 atoms): 153 s on one H100.", "HSE06 relaxation of the perfect supercell, and band edges in the primitive cell, in our DFT code (120 atoms): 16 s on one H200.", "HSE06 electron–phonon couplings with the band edges in our DFT code (120 atoms): 99 s on one H100.", "DD-r²SCAN in our DFT code: both charges' relaxations, the points of both curves, and the searches for lower electronic states (120 atoms): 193 s on one H100.", "DD-r²SCAN relaxation of the perfect supercell, and band edges in the primitive cell, in our DFT code (120 atoms): 12 s on one H200.", "HISS in our DFT code: both charges' relaxations, the points of both curves, and the searches for lower electronic states (120 atoms): 273 s on one H100.", "HISS relaxation of the perfect supercell, and band edges in the primitive cell, in our DFT code (120 atoms): 22 s on one H200.", "r²SCAN in our DFT code: both charges' relaxations, the points of both curves, and the searches for lower electronic states (120 atoms): 643 s on 32 vCPUs (AMD EPYC 9755).", "r²SCAN relaxation of the perfect supercell, and band edges in the primitive cell, in our DFT code (120 atoms): 14 s on 32 vCPUs (Intel Xeon)."]}